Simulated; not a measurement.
{"formula": "TiMn2Ga4", "space_group": "I4/mmm", "property": "plasma frequency and Fermi velocity", "method": {"name": "r²SCAN", "program": "The DFT code and BoltzTraP2 26.3.1", "known_error": "In our tests on 28 metals, its plasma frequencies missed the measured ones by 13% in the median and were mostly too high, most of all in the magnets Fe and FeSn, at 1.7 and 2.6 times the measured."}, "notes": ["BoltzTraP2 interpolated the bands from 480 irreducible k-points. The sums over the Fermi surface are at 300 K, without spin–orbit coupling. The plasma frequency is Drude's, unscreened. All electrons are taken to have one mean free path λ, which isn't calculated. Correlations that make electrons heavier are left out.", "These are the figures of the magnetic order that is given, and can change much with that order.", "The remaining notes are on the crystal's structure and ground state.", "r²SCAN can give a metal moments that are too large, or that the real one lacks, and can choose the wrong order."], "structure": {"cell": {"a": 6.323, "c": 5.147}, "sites": [["Ti", "2a", 0, 0, 0], ["Mn", "4d", 0, 0.5, 0.25], ["Ga", "8h", 0.2993, 0.2993, 0]], "relaxed_in": "r²SCAN", "starting_structure": "a calculated one from the Alexandria database"}, "values": {"plasma_frequency_eV": 3.59, "rms_fermi_velocity_1e5_m_per_s": 4.05, "resistivity_times_mean_free_path_1e-16_ohm_m2": 17.3, "lowest_plasma_frequency_eV": 3.31, "highest_plasma_frequency_eV": 3.72, "resistivity_times_mean_free_path_along_best_axis_1e-16_ohm_m2": 17.0, "resistivity_times_mean_free_path_along_worst_axis_1e-16_ohm_m2": 17.5, "spin_polarisation_of_current_percent": 39}, "ground_state": {"method": "r²SCAN", "program": "dft", "energy_above_hull_meV_per_atom": 74, "magnetic_order": "ferrimagnetic"}, "notes_on_the_results": {"notes": ["The plasma frequency is 3.72 eV in the ab plane and 3.31 along c, with a root mean square of 3.59.", "The resistivity times λ is 17.5 × 10⁻¹⁶ Ω m² in the ab plane and 17.0 along c, with a harmonic mean of 17.3.", "The mean plasma frequency is 3.00 eV for the majority spin and 1.98 eV for the minority spin, which add in squares. In these sums the two spins have 0.16 and 0.28 states per eV and atom, with root-mean-square velocities of 5.63 and 2.79 × 10⁵ m/s. With one relaxation time, the current's spin polarisation is 39%, in favour of the majority spin."]}, "run_times": {"this_property": ["r²SCAN single point with band energies, 5 runs (7 atoms, 1,280 k-points, spin-polarised): from 14 s (bands at 196 k-points) to 19 s (bands at 320 k-points) on 16 vCPUs (AMD EPYC), summing to 80 s.", "BoltzTraP2, band interpolation and Boltzmann transport, 3 runs (7 atoms): from 12 s (10 bands, 75 irreducible k-points) to 13 s (10 bands, 196 irreducible k-points) on 4 vCPUs (AMD EPYC), summing to 37 s.", "Together these used 24 vCPU-minutes."]}}